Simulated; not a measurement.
{"formula": "K6BaCl8", "space_group": "Fm-3m", "property": "effective masses", "method": {"name": "r²SCAN+rVV10 without spin–orbit coupling or phonons, as the bare bands' conductivity masses, averaged over each edge's carriers at 300 K", "program": "The DFT code and BoltzTraP2 26.3.1", "known_error": "We have no test on bands as narrow as its holes', whose masses depend strongly on the functional, and whose real carriers often hop as small polarons, while in our tests the electrons' masses of 12 semiconductors were 8% off HSE06's."}, "notes": ["The distance to the next band is the least at one k-point, among the states within 0.1 eV of the edge.", "Coordinates of k are in the reciprocal axes of the conventional cell.", "The remaining notes are on the crystal's structure and ground state.", "The gap of a halide in r²SCAN+rVV10 is typically 25 to 35% too narrow, by our tests."], "structure": {"cell": {"a": 12.573}, "sites": [["K", "24d", 0, 0.25, 0.25], ["Ba", "4a", 0, 0, 0], ["Cl", "8c", 0.25, 0.25, 0.25], ["Cl", "24e", 0.2401, 0, 0]], "relaxed_in": "r²SCAN+rVV10", "starting_structure": "a calculated one from the Alexandria database"}, "values": {"electron_mass_mₑ": 0.46, "electron_density_of_states_mass_mₑ": 0.46, "effective_density_of_conduction_states_at_300_K_per_cm3": 7.7e+18, "conduction_bottom_at": "Γ", "distance_to_the_next_conduction_band_eV": 0.52, "hole_mass_mₑ": 9.6, "hole_density_of_states_mass_mₑ": 23, "effective_density_of_valence_states_at_300_K_per_cm3": 2.7e+21, "valence_top_at": "near k = (0.4, 0.4, 0)", "distance_to_the_next_valence_band_eV": 0.0}, "ground_state": {"method": "r²SCAN+rVV10", "program": "dft", "energy_above_hull_meV_per_atom": 50, "magnetic_order": "none"}, "notes_on_the_results": {"notes": ["The valence band comes within 0.02 eV of its top at Γ too."]}, "run_times": {"this_property": ["r²SCAN+rVV10 single point with band energies, 2 runs (15 atoms, 3×3×3 k-mesh): 12 s (bands at 1 k-point) and 21 s (bands at 10 k-points) on 4 vCPUs (Intel Xeon).", "r²SCAN+rVV10 single point with band energies, 4 runs (15 atoms, 3×3×3 k-mesh): from 13 s (bands at 61 k-points) to 31 s (bands at 320 k-points) on 16 vCPUs (Intel Xeon), summing to 85 s.", "BoltzTraP2, band interpolation and Boltzmann transport (15 atoms, 16 bands, 108 irreducible k-points): 6 s on 4 vCPUs (AMD EPYC).", "Together these used 25 vCPU-minutes."]}}